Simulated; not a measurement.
{"formula": "La4As2TeSe", "space_group": "P2/m", "property": "plasma frequency and Fermi velocity", "method": {"name": "r²SCAN+rVV10", "program": "The DFT code and BoltzTraP2 26.3.1", "known_error": "In our tests on 28 metals, its plasma frequencies missed the measured ones by 13% in the median and were mostly too high, most of all in the magnets Fe and FeSn, at 1.7 and 2.6 times the measured."}, "notes": ["BoltzTraP2 interpolated the bands from 4862 irreducible k-points. The sums over the Fermi surface are at 300 K, without spin–orbit coupling. The plasma frequency is Drude's, unscreened. All electrons are taken to have one mean free path λ, which isn't calculated. Correlations that make electrons heavier are left out."], "structure": {"cell": {"a": 7.601, "b": 4.385, "c": 7.671, "beta": 109.22}, "sites": [["La", "2m", 0.2633, 0, 0.7698], ["La", "2n", 0.2514, 0.5, 0.2349], ["As", "1a", 0, 0, 0], ["As", "1e", 0.5, 0.5, 0], ["Te", "1f", 0, 0.5, 0.5], ["Se", "1g", 0.5, 0, 0.5]], "relaxed_in": "r²SCAN+rVV10", "starting_structure": "a calculated one from the Alexandria database"}, "values": {"plasma_frequency_eV": 3.66, "rms_fermi_velocity_1e5_m_per_s": 6.09, "resistivity_times_mean_free_path_1e-16_ohm_m2": 23.3, "lowest_plasma_frequency_eV": 3.47, "highest_plasma_frequency_eV": 3.83, "resistivity_times_mean_free_path_along_best_axis_1e-16_ohm_m2": 21.7, "resistivity_times_mean_free_path_along_worst_axis_1e-16_ohm_m2": 25.1}, "ground_state": {"method": "r²SCAN+rVV10", "program": "dft", "energy_above_hull_meV_per_atom": 13, "magnetic_order": "none"}, "notes_on_the_results": {"notes": ["The plasma frequency is 3.83 eV at 9° from a, 3.67 along b and 3.47 at 9° from the normal to the ab plane, with a root mean square of 3.66. On their own k-mesh, these sums have 0.42 states per eV and atom at the Fermi level.", "The resistivity times λ is 21.7 × 10⁻¹⁶ Ω m² at 6° from the normal to the bc plane, 23.5 along b and 25.1 at 6° from c, with a harmonic mean of 23.3."]}, "run_times": {"this_property": ["r²SCAN+rVV10 single point with band energies, 11 runs (8 atoms, 200 k-points): from 12 s (bands at 100 k-points) to 50 s (bands at 1,620 k-points) on 16 vCPUs (AMD EPYC), summing to 5.0 min.", "BoltzTraP2, band interpolation and Boltzmann transport, 4 runs (8 atoms, 4 bands): from 4 s (100 irreducible k-points) to 15 s (1,744 irreducible k-points) on 4 vCPUs (AMD EPYC), summing to 27 s.", "BoltzTraP2, band interpolation and Boltzmann transport (8 atoms, 4 bands, 4,862 irreducible k-points): 52 s on 32 vCPUs (AMD EPYC).", "Together these used 1.8 vCPU-hours."]}}